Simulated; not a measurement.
{"formula": "Ti10RhSb5", "space_group": "I422", "property": "orbital make-up of the electronic states", "method": {"name": "r²SCAN, with Löwdin's projections of the states", "program": "our DFT code", "known_error": "In our tests on 61 crystals, our DFT code and VASP agreed within 0.05 eV on a centre and 1 point on a share nine times in ten, but another choice of orbitals often changes a share by 10 to 60% of itself, and typically moves a centre by 0.1 eV, or by 0.3 for an early metal's d and 0.7 for a metal's p."}, "notes": ["Our DFT code projects the states on free atoms' orbitals, made orthogonal by Löwdin's method, and our own script averages over energy, so counts and shares are approximate.", "A shell's centre is the mean energy of the middle 80% of its filled states, over all its element's atoms, and its marks are the means around their 10% and 90% points. Its count includes its share of the bonds, so a formally empty shell has one too.", "Energies are from the Fermi level, and states are counted down to −12 eV, or −17 for Ti 3d, Sb 5s and Sb 5p. A shell may have gaps between its marks, so its centre is a mean and needn't be a level. Weight in a distant band can pull a mark far out, and the centre too.", "Densities of states are of both spins, and are converged to about 5%, except beside narrow peaks and in dips. Those at the Fermi level are averaged over about 0.1 eV, so beside a steep edge they take in its tail.", "The rest of the states lies in shells that aren't named, such as most elements' outer s, or in no orbital, as between the atoms. Most metals' empty p shells aren't projected on, so their neighbours' counts and shares take in part of that weight.", "These states are calculated without spin–orbit coupling, which would split Sb 5p."], "structure": {"cell": {"a": 10.472, "c": 5.268}, "sites": [["Ti", "4c", 0, 0.5, 0], ["Ti", "16k", 0.0763, 0.2214, 0.7554], ["Rh", "2a", 0, 0, 0], ["Sb", "2b", 0, 0, 0.5], ["Sb", "8j", 0.3368, 0.8368, 0.25]], "relaxed_in": "r²SCAN", "starting_structure": "a calculated one, made by putting other elements into a structure from the Materials Project or the Crystallography Open Database and relaxing it with the learned potential PET-OMat"}, "values": {"filled_shells": {"Ti 3d": {"electrons_per_atom": 3.0, "centre_eV": -1.46, "lower_mark_eV": -4.4, "upper_mark_eV": -0.3}, "Rh 4d": {"electrons_per_atom": 8.3, "centre_eV": -2.97, "lower_mark_eV": -4.5, "upper_mark_eV": -1.5}, "Sb 5s": {"electrons_per_atom": 1.5, "centre_eV": -10.51, "lower_mark_eV": -11.3, "upper_mark_eV": -8.0}, "Sb 5p": {"electrons_per_atom": 3.8, "centre_eV": -3.9, "lower_mark_eV": -5.6, "upper_mark_eV": -2.2}}, "states_at_the_fermi_level_per_eV_per_atom": 0.71, "mean_states_per_eV_per_atom_in_ranges_from_the_fermi_level": {"−1.5 to 0 eV": 1.0, "−0.3 to 0 eV": 0.89, "0 to 0.3 eV": 0.66, "0 to 1.5 eV": 0.95}, "shares_at_the_fermi_level_percent": {"Ti 3d": 85, "Rh 4d": 6, "Sb 5p": 2, "the rest": 7}, "states_at_the_fermi_level_per_eV_per_atom_of_its_element": {"Ti 3d": 0.97, "Rh 4d": 0.63, "Sb 5s": 0.007, "Sb 5p": 0.055}}, "ground_state": {"method": "r²SCAN", "program": "our DFT code", "energy_above_hull_meV_per_atom": 8, "magnetic_order": "none"}, "notes_on_the_results": {"notes": ["Within 1.5 eV of the Fermi level the density of states, per eV and atom and averaged over about 0.1 eV, is highest (1.67) at −0.70 eV. It stays above half of that from −0.97 to −0.12 eV. Within 1.5 eV of the Fermi level it is lowest (0.17) at the lower end of that range."]}, "run_times": {"this_property": ["Our DFT code, r²SCAN single point with density of states (16 atoms, 8×8×8 k-mesh, 14×14×14 k-mesh for the density of states): 2.0 min on 16 vCPUs (AMD EPYC)."]}}